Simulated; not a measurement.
{"formula": "Tl3CeBr2Cl6", "space_group": "P2/m", "property": "refractive index and optical absorption", "method": {"name": "r²SCAN+rVV10 by independent particles, moved to HSE06's gap, without excitons, local fields, phonons or spin–orbit coupling", "program": "dft", "known_error": "In our tests on 54 crystals with direct gaps over 1.2 eV, it missed the refractive index measured below the gap by 3% on average, while Abbe numbers were about a quarter too high, and absorption near the edge was often only half the measured."}, "notes": ["The onsets share the error of HSE06's gap. In our three tests on gaps that end in an empty f level, HSE06 without spin–orbit coupling lay 0 to 1.1 eV above the measured optical gap.", "Coordinates of k are in the reciprocal axes of the conventional cell."], "caution": "Some of these results are doubtful; see the notes after them.", "values": {"refractive_index_at_long_wavelengths": 2.17, "electronic_permittivity": 4.69, "refractive_index_at_589_nm": 2.27, "refractive_index_at_589_nm_by_polarisation": {"at 31° from a": 2.02, "along b": 2.32, "at 31° from c": 2.46}, "birefringence_at_long_wavelengths": 0.37, "birefringence_at_589_nm": 0.44, "abbe_number": null, "onset_of_direct_absorption_at_1_per_μm_eV": 1.21, "onset_above_band_gap_eV": 0.18, "onset_of_direct_absorption_at_10_per_μm_eV": 1.78, "direct_absorption_at_589_nm_per_μm": 9.4, "efficiency_of_an_ideal_solar_cell_0.5_μm_thick_by_direct_absorption_percent": 24.7}, "structure": {"cell": {"a": 6.18, "b": 8.022, "c": 16.165, "beta": 90.36}, "sites": [["Tl", "1a", 0, 0, 0], ["Tl", "1f", 0, 0.5, 0.5], ["Tl", "4o", 0.4366, 0.231, 0.7469], ["Ce", "1e", 0.5, 0.5, 0], ["Ce", "1g", 0.5, 0, 0.5], ["Br", "2m", 0.2025, 0, 0.1363], ["Br", "2n", 0.1418, 0.5, 0.6955], ["Cl", "2m", 0.1998, 0, 0.6146], ["Cl", "2n", 0.2964, 0.5, 0.1394], ["Cl", "4o", 0.25, 0.2642, 0.9342], ["Cl", "4o", 0.3058, 0.2359, 0.4136]], "relaxed_in": "r²SCAN+rVV10", "starting_structure": "a calculated one from the Alexandria database"}, "ground_state": {"method": "r²SCAN+rVV10", "program": "dft", "energy_above_hull_meV_per_atom": 81, "magnetic_order": "none"}, "notes_on_the_results": {"notes": ["Every transition is moved up by 0.78 eV, which makes the least direct gap 1.03 eV, as in HSE06. That is also its band gap, to within 0.02 eV.", "The transition across r²SCAN+rVV10's least direct gap, at the zone-boundary point k = (0, 0.5, 0.5), is forbidden or nearly so: its Kane energy 2|p|²/m is under 0.01 eV. No transition at that point up to 3.0 eV higher has a mean Kane energy of 1 eV.", "Some polarisation reaches 1 per μm at 1.15 eV, and at 1.59 eV all of them do, a spread of 0.44 eV. The first polarisation lies along b and the last at 17° from a, 90° apart. In between, the strongest absorption falls back to 1.1 per μm, at 1.38 eV.", "Up to 8 eV, the mean ε₂, smoothed by 0.1 eV, has peaks of 3.5 at 2.7 eV, 3.3 at 5.7 eV and 4.8 at 7.0 eV.", "Light of 589 nm lies above the direct gap, so the index there is the real part of a complex one, which we haven't tested and which can change fast with the wavelength. The mean index rises by 0.0684 from 656 to 486 nm, for an Abbe number of 18.8, which doesn't count, since the crystal absorbs at or near those wavelengths.", "Sunlight (AM1.5G) offers 46.9 mA/cm² above the band gap of 1.02 eV, of which a film 500 nm thick on a mirror, with no reflection at its front, absorbs 36.8. With only the radiative loss of a perfect absorber with that gap, a film's efficiency would be 24.7%. That is as uncertain as the absorption near the edge.", "The shift exceeds the gap that it corrects, so the strength of the absorption near the edge is uncertain. With Tl, spin–orbit coupling could lower the edge by anything from almost nothing to about 1.2 eV, and no value from this spectrum is corrected for that. If p, d or f levels of Tl form a band edge, spin–orbit coupling mixes them, which can brighten a weak or forbidden transition, though not one that parity forbids, and can shrink the spread between polarisations. r²SCAN+rVV10 misplaces the f levels of Ce, so the transitions from or to them are unreliable.", "The remaining notes are on the crystal's structure and ground state.", "The crystal's relaxation began in space group C2/m with 12 atoms in the primitive cell, and didn't keep that symmetry.", "In r²SCAN+rVV10, a gap as narrow as this crystal's is often half the real one, or less."]}, "run_times": {"this_property": ["HSE06 single point with band energies (24 atoms, 8 k-points, bands at 4 k-points): 3.3 min on 32 vCPUs (Intel Xeon).", "r²SCAN+rVV10 single point with independent-particle optics (24 atoms, 48 k-points, 24-point k-mesh for the optics, 268 bands, k·p interpolation between the k-points): 98 s on 16 vCPUs (Intel Xeon).", "r²SCAN+rVV10 single point with independent-particle optics (24 atoms, 48 k-points, 1 k-point for the optics, 56 empty bands): 2.0 min on 16 vCPUs (Intel Xeon).", "Together these used 2.7 vCPU-hours."]}}